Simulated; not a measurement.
{"material": "amorphous Ge₄₀As₂₅S₃₅", "family": "infrared chalcogenide glasses", "design": {"base": "Ge", "second": "S", "second_percent": 35, "third": "As", "third_percent": 25, "fourth": null, "fourth_percent": 0}, "nominal_atomic_percent": {"As": 25.0, "Ge": 40.0, "S": 35.0}, "method": "One cell of this glass, which learned potentials quenched from the melt and DFT then relaxed. One cell's values scatter about the glass's. The melts were cooled under a load, which was chosen to bring six trial glasses near their measured densities. So fast a quench leaves more disorder than a real glass has, and the composition may really crystallise or unmix. VASP then calculated the cells in r²SCAN+rVV10 at one k-point, without spin. A cell counts as relaxed if no force is over 0.15 eV/Å. A learned potential proposes how the ions follow a strain or a field, and directions in which it slides are pinned. That can leave one cell's modulus a fifth too high. The moduli are Voigt's averages, an upper bound. Neighbours are counted within 0.4 Å of the sum of their covalent radii but not across four-membered rings, and their means are over the atoms. The mean bond length averages each kind of bond's median. The formation energy is from the elements' crystals and molecules, whose runs had their own cutoff and k-meshes, with no correction. The electrons' responses are plain r²SCAN's. The spectrum is of independent electrons on a finer mesh, with the empty bands raised by HSE06's shift. Tauc's line is fitted where α is 100,000 to 400,000 per cm. The index is at 1550 nm, from that spectrum alone. The index leaves out the defects' absorption, below the Tauc gap or under 0.25 eV in r²SCAN. A nearly gapless cell's index can be a fifth from the others'.", "check_against_measurements": {"summary": "Against measurements on chalcogenide films and glasses, this method's mean error, and its root-mean-square error in a change, were: density 3% low and 4% (32 cases, and 1 with no value); Young's modulus 14% low and 20% (32 cases); index 7% high and 11% (18 cases); dielectric constant κ 4% high and 24% (8 cases, and 2 with no value); Tauc gap 22% low and 29% (27 cases). Over amorphous materials of all sorts, they were 1% high and 2% for 50 bond lengths, and 1% high and 13% for 53 coordination numbers. Between like materials the Tauc gap did no better than predicting no change. There were too few cases to judge dielectric constant κ. No formation energy or thermal conductivity was compared.", "properties": {"density": {"bar": "met", "least_change_taken_as_resolved": "10%"}, "Young's modulus": {"bar": "missed, with an error in a change of 20%, against a bar of 13% and 44% for predicting no change", "least_change_taken_as_resolved": "22%"}, "refractive index": {"bar": "missed, with an error in a change of 11%, against a bar of 3.5% and 22% for predicting no change", "least_change_taken_as_resolved": "13%"}, "mean bond length": {"bar": "missed, with an error in a change of 2.7% among films, against a bar of 2% and 22% for predicting no change", "least_change_taken_as_resolved": "4%"}, "mean coordination number": {"bar": "missed, with an error in a change of 13% (15% among films), against a bar of 10% and 69% for predicting no change", "least_change_taken_as_resolved": "17%"}}, "failed": {"Tauc gap, between like materials": "an error in a change of 29%, against a bar of 9% and 24% for predicting no change"}}, "atoms_in_the_cell": {"As": 26, "Ge": 41, "S": 36}, "density_g_per_cm3": 4.032, "youngs_modulus_gpa": 38.06, "mean_coordination": 3.049, "mean_bond_length_angstrom": 2.378, "formation_energy_ev_per_atom": -0.089, "static_dielectric_constant": 14.685, "refractive_index": 3.274, "tauc_gap_ev": 0.88, "bulk_modulus_gpa": 27.23, "shear_modulus_gpa": 15.019, "electronic_dielectric_constant": 9.851, "hse06_gap_between_levels_at_gamma_ev": 1.324, "failures": [], "structure_from_the_learned_potential": {"cubic_cell_side_angstrom": 13.543, "positions_angstrom": {"As": [[5.652, 8.095, 0.031], [12.12, 6.898, 7.379], [10.171, 6.097, 8.682], [9.842, 6.212, 12.484], [2.219, 3.116, 11.324], [2.396, 9.995, 2.564], [0.284, 12.283, 1.302], [0.434, 6.507, 10.538], [13.474, 5.116, 8.511], [12.561, 9.242, 12.45], [4.722, 13.337, 2.136], [11.367, 4.151, 9.659], [4.525, 4.339, 0.607], [3.877, 8.062, 3.192], [10.767, 3.245, 2.483], [11.624, 12.784, 11.369], [6.032, 9.361, 2.769], [13.264, 11.987, 5.323], [2.51, 2.878, 0.245], [13.383, 1.161, 1.234], [12.005, 1.273, 3.287], [3.37, 0.384, 6.852], [11.205, 9.629, 10.397], [3.193, 10.951, 4.699], [4.915, 10.35, 12.876], [2.493, 10.129, 12.458]], "Ge": [[3.677, 0.658, 0.097], [5.903, 7.341, 11.302], [1.453, 9.24, 8.241], [5.098, 2.457, 6.625], [8.277, 13.11, 3.429], [1.996, 6.709, 5.163], [8.064, 7.249, 3.241], [12.124, 12.677, 7.458], [9.615, 7.701, 10.55], [0.265, 2.342, 4.669], [9.012, 5.223, 6.611], [9.726, 11.212, 0.917], [8.731, 1.98, 2.972], [9.421, 11.18, 6.808], [1.181, 10.116, 5.891], [1.927, 2.218, 7.871], [7.255, 8.199, 7.358], [9.253, 2.724, 10.466], [6.545, 4.803, 6.53], [6.471, 4.486, 3.266], [4.463, 10.951, 1.648], [3.744, 6.777, 0.966], [11.232, 4.519, 4.535], [3.457, 5.313, 8.598], [11.876, 1.243, 12.759], [11.989, 11.424, 13.393], [12.011, 5.5, 11.598], [8.211, 0.4, 7.733], [10.949, 7.975, 0.205], [3.876, 1.442, 10.463], [6.484, 10.367, 4.97], [3.087, 9.837, 10.07], [0.192, 4.813, 4.773], [1.942, 12.48, 13.008], [3.28, 12.991, 9.033], [7.046, 4.328, 9.455], [7.035, 13.381, 1.373], [0.155, 6.02, 1.131], [0.487, 13.13, 11.155], [12.915, 8.305, 9.225], [1.904, 13.013, 5.122]], "S": [[9.118, 9.031, 0.894], [6.18, 6.236, 4.684], [5.408, 2.49, 9.075], [5.446, 9.393, 6.704], [12.022, 7.207, 2.028], [0.245, 1.9, 11.058], [8.027, 11.651, 8.413], [1.134, 4.811, 2.666], [2.117, 1.312, 3.843], [8.621, 9.654, 5.338], [10.175, 2.589, 12.603], [11.364, 10.302, 7.26], [3.155, 3.904, 6.591], [6.711, 12.632, 5.008], [12.951, 4.404, 13.312], [9.587, 0.73, 9.616], [7.503, 2.018, 1.081], [0.356, 8.321, 4.857], [10.034, 13.255, 6.148], [10.438, 3.483, 6.438], [7.473, 2.989, 4.541], [2.104, 7.071, 7.553], [8.046, 12.156, 13.311], [1.112, 12.292, 9.186], [3.948, 7.722, 10.266], [7.705, 5.457, 1.729], [4.662, 11.303, 9.448], [4.468, 3.706, 2.768], [7.536, 8.572, 10.214], [10.03, 11.82, 3.038], [9.894, 6.385, 4.828], [1.695, 7.278, 0.106], [5.267, 0.741, 12.061], [6.343, 5.147, 11.467], [5.688, 6.234, 8.094], [13.441, 1.799, 6.806]]}}, "structure_relaxed_by_dft": {"cubic_cell_side_angstrom": 13.579, "positions_angstrom": {"As": [[5.601, 8.075, 0.01], [12.371, 6.635, 7.427], [10.301, 5.927, 8.703], [9.809, 6.249, 12.494], [2.205, 3.122, 11.458], [2.415, 10.003, 2.621], [0.212, 12.289, 1.261], [0.409, 6.456, 10.731], [0.272, 5.064, 8.676], [12.583, 9.227, 12.433], [4.744, 13.336, 2.108], [11.166, 3.873, 9.762], [4.489, 4.385, 0.675], [3.895, 8.056, 3.249], [10.749, 3.256, 2.45], [11.652, 12.846, 11.301], [6.077, 9.385, 2.816], [13.334, 12.107, 5.368], [2.472, 2.817, 0.328], [13.376, 1.145, 1.208], [11.979, 1.268, 3.266], [3.504, 0.413, 6.825], [11.314, 9.56, 10.308], [3.23, 10.997, 4.753], [4.941, 10.366, 12.912], [2.518, 10.147, 12.478]], "Ge": [[3.651, 0.611, 0.079], [5.899, 7.34, 11.302], [1.505, 9.191, 8.189], [5.012, 2.676, 6.699], [8.31, 13.218, 3.351], [2.01, 6.832, 5.07], [8.12, 7.251, 3.319], [12.191, 12.698, 7.539], [9.67, 7.652, 10.51], [0.241, 2.354, 4.638], [9.077, 5.072, 6.654], [9.753, 11.298, 0.806], [8.665, 2.071, 2.975], [9.565, 11.17, 6.739], [1.157, 10.199, 5.916], [1.904, 2.174, 7.872], [7.47, 8.333, 7.655], [9.096, 2.766, 10.692], [6.577, 4.992, 6.751], [6.429, 4.566, 3.376], [4.503, 10.934, 1.681], [3.659, 6.816, 0.988], [11.261, 4.453, 4.538], [2.821, 5.442, 8.479], [11.865, 1.222, 12.779], [12.002, 11.444, 13.301], [11.922, 5.374, 11.58], [8.209, 0.327, 7.782], [10.93, 7.996, 0.165], [3.825, 1.462, 10.462], [6.7, 10.403, 4.961], [3.082, 9.865, 10.059], [0.178, 4.823, 4.823], [1.911, 12.497, 13.019], [3.326, 13.04, 9.017], [7.129, 4.154, 9.676], [7.042, 13.453, 1.31], [0.079, 6.02, 1.134], [0.494, 13.183, 11.136], [13.049, 8.145, 9.216], [1.962, 13.084, 5.138]], "S": [[9.135, 9.129, 0.877], [6.244, 6.325, 4.789], [5.335, 2.543, 9.128], [5.668, 9.408, 6.651], [11.955, 7.186, 2.016], [0.225, 1.909, 11.127], [8.164, 11.571, 8.375], [1.057, 4.793, 2.66], [2.091, 1.303, 3.781], [8.864, 9.791, 5.096], [10.08, 2.466, 12.823], [11.492, 10.28, 7.258], [2.946, 3.902, 6.571], [6.821, 12.685, 4.978], [12.919, 4.381, 13.356], [9.316, 0.723, 9.814], [7.398, 2.089, 1.08], [0.353, 8.43, 4.797], [10.137, 13.306, 6.218], [10.467, 3.33, 6.379], [7.423, 2.996, 4.596], [2.78, 7.51, 7.22], [8.034, 12.246, 13.264], [1.138, 12.387, 9.149], [3.944, 7.752, 10.248], [7.637, 5.482, 1.786], [4.683, 11.316, 9.423], [4.407, 3.815, 2.854], [7.6, 8.661, 10.371], [10.146, 12.056, 2.864], [9.946, 6.309, 4.917], [1.587, 7.399, 0.197], [5.227, 0.739, 12.067], [6.374, 5.168, 11.579], [6.05, 6.547, 8.254], [13.468, 1.764, 6.798]]}}, "run_times": ["melt and quench on a learned NEP in LAMMPS, and an anneal on PET-MAD-S 1.6, 6 runs (97 to 103 atoms): 1,334 to 1,493 s each on 4 vCPUs (Intel Xeon).", "r²SCAN+rVV10 relaxation in VASP, 6 runs (97 to 103 atoms): 328 to 1,150 s each on 16 vCPUs (AMD EPYC, Intel Xeon).", "r²SCAN response to a field in VASP, 4 runs (97 to 103 atoms): 1,471 to 3,660 s each on 16 vCPUs (AMD EPYC).", "r²SCAN+rVV10 force constants in VASP, 4 runs (97 to 103 atoms): 341 to 599 s each on 16 vCPUs (AMD EPYC, Intel Xeon).", "r²SCAN+rVV10 elastic constants in VASP, 6 runs (97 to 103 atoms): 655 to 978 s each on 16 vCPUs (AMD EPYC).", "HSE06 levels in VASP, 4 runs (97 to 103 atoms): 102 to 208 s each on 16 vCPUs (AMD EPYC, Intel Xeon).", "r²SCAN optical spectrum in VASP, 4 runs (97 to 103 atoms): 513 to 651 s each on 16 vCPUs (AMD EPYC, Intel Xeon)."]}